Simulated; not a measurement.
{"formula": "TlTaTeO6", "space_group": "P312", "property": "band gap", "method": {"name": "HSE06, without phonons or spin–orbit coupling, but for the values that name the coupling", "program": "dft", "known_error": "In our tests on 25 oxides of early transition metals to which it gave 2 to 4 eV, HSE06 missed the measured gap, mostly an edge of absorption, by 0.4 eV on average, and was usually too wide."}, "notes": ["The change that spin–orbit coupling makes to the gap is from HSE06 made self-consistent with it."], "values": {"band_gap_eV": 2.49, "gap_type": "direct", "valence_top_at": "A", "conduction_bottom_at": "A", "least_direct_gap_eV": 2.49, "band_gap_with_spin_orbit_eV": 2.49, "least_direct_gap_with_spin_orbit_eV": 2.49}, "structure": {"cell": {"a": 5.312, "c": 6.165}, "sites": [["Tl", "1a", 0, 0, 0], ["Ta", "1d", "1/3", "2/3", 0.5], ["Te", "1f", "2/3", "1/3", 0.5], ["O", "6l", 0.3973, 0.0086, 0.6773]], "relaxed_in": "r²SCAN", "starting_structure": "a calculated one from the Alexandria database"}, "ground_state": {"method": "r²SCAN", "program": "dft", "energy_above_hull_meV_per_atom": 87, "band_gap_eV": 1.73, "band_gap_with_spin_orbit_eV": 1.73, "magnetic_order": "none"}, "notes_on_the_results": {"notes": ["The remaining notes are on the crystal's structure and ground state.", "The crystal lies 87 meV per atom above another structure of this formula, one built by analogy with a form of TlTaWO₆, in space group Ima2."]}, "run_times": {"this_property": ["HSE06 single point with band energies (9 atoms, 81 k-points, bands at 2 k-points): 17 s on 16 vCPUs (Intel Xeon).", "HSE06 single point (9 atoms, 24 k-points): 6 s on 16 vCPUs (Intel Xeon).", "HSE06+SOC single point (9 atoms, 24 k-points): 23 s on 16 vCPUs (AMD EPYC).", "Together these used 12 vCPU-minutes."]}}